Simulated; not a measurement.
{"formula": "Nb3Sn", "space_group": "Pm-3n", "property": "relaxed structure and ground state", "method": {"name": "RPBE", "program": "dft", "in_general": "The crystal is relaxed with density functional theory in a plane-wave PAW code, using RPBE, a GGA functional, with spin. DFT starts from a learned potential's guess (PET-MAD or PET-OMat) where that lies near the starting structure, and from the starting structure too where the guess goes far. A few collinear magnetic orders are tried wherever a moment survives, and the relaxation keeps the starting symmetry unless such an order lowers it. All this is at 0 K, for perfectly ordered crystals, without zero-point energy, spin–orbit coupling, a Hubbard U or long-range dispersion forces."}, "structure": {"cell": {"a": 5.35}, "sites": [["Nb", "6c", 0.25, 0, 0.5], ["Sn", "2a", 0, 0, 0]], "relaxed_in": "RPBE", "starting_structure": "a measured one from the Crystallography Open Database", "before_relaxation": {"space_group": "Pm-3n", "cell": {"a": 5.289}, "sites": [["Nb", "6c", 0.25, 0, 0.5], ["Sn", "2a", 0, 0, 0]]}}, "values": {"volume_Å3_per_atom": 19.14, "density_g_per_cm3": 8.62, "formation_energy_eV_per_atom": -0.151, "band_gap_eV": 0.0, "magnetic_order": "none"}, "measured": ["Measured at an unlisted temperature: a = 5.289 Å (Transactions of the Metallurgical Society of AIME 230, 1494, 1964; COD 1523423). The relaxed volume is 3.5% larger."], "notes_on_the_results": {"notes": ["Relaxed Nb₃Sn: space group Pm-3n, 8 atoms in the primitive cell, 19.14 Å³ per atom, 8.62 g/cm³", "Neighbours: Nb has 10 Nb (2 at 2.68 and 8 at 3.28 Å) and 4 Sn at 2.99 Å. Sn has 12 Nb at 2.99 Å [icosahedron].", "Formation energy: −0.151 eV per atom, from bcc Nb (space group Im-3m) and grey Sn (space group Fd-3m).", "Magnetism: no moments. No lower state came from starting with parallel or opposed spins.", "Band gap (RPBE): none, so it is a metal. The density of states at the Fermi level, averaged over about 0.1 eV, is 1.93 per eV per atom."]}, "run_times": {"this_calculation": ["The learned potential PET-MAD, first guess at the structure, which DFT may not use (8 atoms): 15 s on 4 vCPUs (AMD EPYC).", "RPBE single point, 11 runs: from 3 s (8 atoms, 54 k-points, spin-polarised) to 74 s (16 atoms, 128 k-points, spin-polarised, light settings) on 4 vCPUs, summing to 4.1 min.", "RPBE relaxation (8 atoms, 256 k-points, 5 steps): 30 s on 4 vCPUs (Intel Xeon).", "RPBE single point with band energies, 2 runs (8 atoms, 500 k-points, bands at 68 k-points): 6 to 11 s each on 4 vCPUs.", "Together these used 20 vCPU-minutes."]}}